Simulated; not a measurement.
{"formula": "BaCa2Zn2Sn2", "space_group": "R-3m", "property": "Bader charges", "method": {"name": "r²SCAN, with Bader's analysis of the density", "program": "our DFT code", "known_error": "In our tests on over 100 crystals, our DFT code's and VASP's mean charges of an element differed by 0.01 e in the median, and by about 0.3 e at most, in perchlorates, where our DFT code's match a calculation with all the electrons."}, "notes": ["A Bader charge is not an oxidation state: in a salt it's usually smaller, and in an alloy it also counts how the atoms share the space.", "Our own script averages the atoms' charges, and gives any maximum of the density on a bond between two like atoms of a non-metal or metalloid to those atoms.", "Electrons between the atoms, as in an electride, count as an atom's unless the density has a maximum there.", "The values leave out spin–orbit coupling."], "structure": {"cell": {"a": 4.881, "c": 28.927}, "sites": [["Ba", "3a", 0, 0, 0], ["Ca", "6c", 0, 0, 0.1376], ["Zn", "6c", 0, 0, 0.4462], ["Sn", "6c", 0, 0, 0.2521]], "relaxed_in": "r²SCAN", "starting_structure": "a calculated one from the Alexandria database"}, "values": {"mean_charges_e": {"Ba": 1.28, "Ca": 1.26, "Zn": -0.52, "Sn": -1.37}, "mean_basin_volumes_Å3": {"Ba": 32.4, "Ca": 14.6, "Zn": 24.6, "Sn": 44.1}}, "ground_state": {"method": "r²SCAN", "program": "our DFT code", "energy_above_hull_meV_per_atom": 99, "magnetic_order": "none"}, "run_times": {"this_property": ["Our DFT code, r²SCAN single point with Bader charges (7 atoms, 500 k-points): 18 s on 4 vCPUs (AMD EPYC)."]}}